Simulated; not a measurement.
{"material": "amorphous Dy₂O₃ on GaN", "family": "amorphous insulators on GaN and silicon carbide", "design": {"channel": "GaN", "host": "Dy", "guest": null, "share": 0.3, "nitrogen": 0}, "what": "one cell of amorphous Dy₂O₃", "formula": "Dy38O57", "method": "Quenched from the melt with the learned potential PET-MAD, which also gave the vibrations, and relaxed with its cell in r²SCAN (our DFT code). The gap with vibrations is from one snapshot, so its difference from the gap at rest is noisy. A gap is at Γ. It passes over one filled level for every 20 anions, and up to as many empty ones that are spread over fewer than ten atoms. The optical permittivity is from r²SCAN in VASP.", "check_against_measurements": {"summary": "Barriers for holes were compared with 18 photoemission values from three groups, mostly of simple oxides on GaN. A change of insulator within one group's values was 0.63 eV off, against 1.03 eV for predicting no change, but among the metal oxides alone it was hardly better than predicting no change. Barriers for electrons failed the same check (1.6 eV off, no better than no change), and oxynitrides, the interface's own dipole and the other properties are unchecked.", "properties": {"barrier for holes": {"bar": "missed, with an error in a change of 0.63 eV, where 0.5 was allowed and predicting no change gives 1.03", "least_change_taken_as_resolved": "0.65 eV"}}, "failed": {"barrier for electrons": "an error in a change of 1.63 eV, against a bar of 0.50 and 1.60 for predicting no change"}}, "known_limit": "Against 12 measured cases on GaN and SiC, ten of this method's conduction edges were within about 0.8 eV, as often high as low. MgO's was about 3 eV too low, and that of an oxide of Al and Ti 1.5 eV too high. So a change in the barrier for electrons between insulators was no better than predicting none. Where our DFT code holds a lanthanide's 4f shell in the core, it uses pslibrary's PAW files with an added f projector. That projector was set by agreement with VASP, so a repeat in VASP isn't wholly independent.", "caveats": ["The learned potential treated Dy as Y. DFT has Dy with its 4f shell in the core, so the edges leave out any 4f levels.", "By our own rule, a cell is partly crystallised if its cations' strongest Bragg peak is over half a perfect crystal's. Glassy ones have 0.15 to 0.4 of it, and some lie between.", "The hybrid's gaps of these glasses can miss those of real films by about 2 eV either way. Silica's is 9.9 eV against a measured 8.9 (Afanas'ev and Stesmans, 2000), and MgO's barriers on GaN are 2.3 eV for holes and 0.1 for electrons, against a measured 1.2 and 2.8 (Supardan and colleagues, 2019)."], "quench_ps": 13.8, "partly_crystallised": true, "density_g_cm3": 8.014, "optical_permittivity_zz": 3.772, "gap_ev": {"r2scan": 3.62, "hse06": 4.586, "dielectric_dependent_pbe0": 5.447, "dielectric_dependent_pbe0_with_vibrations": 5.26}, "cations": {"Dy": {"anions_around": 5.842, "median_bond_angstrom": 2.283}}, "largest_force_left_ev_angstrom": 0.019, "structure_from_learned_potential": {"lattice_angstrom": [[11.431, 0.0, 0.0], [0.0, 11.431, 0.0], [0.0, 0.0, 11.431]], "sites_fractional": [["Dy", 0.5907, 0.8651, 0.94], ["O", 0.9256, 0.9217, 0.5412], ["Dy", 0.279, 0.8906, 0.831], ["Dy", 0.0571, 0.3727, 0.0375], ["O", 0.8794, 0.1625, 0.4213], ["Dy", 0.8495, 0.7943, 0.4092], ["Dy", 0.1047, 0.8735, 0.5932], ["O", 0.9159, 0.5474, 0.8273], ["O", 0.1357, 0.9537, 0.9503], ["Dy", 0.8144, 0.6422, 0.9544], ["O", 0.1483, 0.9667, 0.1951], ["O", 0.4347, 0.4681, 0.9362], ["O", 0.8479, 0.4589, 0.6061], ["Dy", 0.2088, 0.1037, 0.0593], ["O", 0.6743, 0.5323, 0.8711], ["Dy", 0.3601, 0.7226, 0.5131], ["O", 0.6522, 0.9572, 0.6166], ["Dy", 0.0314, 0.1843, 0.7899], ["O", 0.524, 0.7375, 0.8189], ["O", 0.7864, 0.6977, 0.5757], ["O", 0.1522, 0.1048, 0.416], ["Dy", 0.6899, 0.5274, 0.5101], ["O", 0.331, 0.1233, 0.2174], ["Dy", 0.5728, 0.7272, 0.2647], ["Dy", 0.7309, 0.9647, 0.1926], ["Dy", 0.7106, 0.2453, 0.3301], ["O", 0.7611, 0.8118, 0.8496], ["Dy", 0.2789, 0.9602, 0.3418], ["O", 0.6322, 0.052, 0.0135], ["O", 0.6125, 0.414, 0.6669], ["O", 0.442, 0.9723, 0.8734], ["Dy", 0.4975, 0.1571, 0.1376], ["O", 0.9698, 0.6502, 0.3718], ["O", 0.9515, 0.7681, 0.0162], ["Dy", 0.6001, 0.4438, 0.0344], ["O", 0.9181, 0.3048, 0.9171], ["O", 0.1554, 0.235, 0.9276], ["O", 0.8212, 0.3956, 0.3751], ["Dy", 0.9463, 0.3274, 0.5048], ["Dy", 0.1204, 0.8085, 0.0907], ["O", 0.2495, 0.7307, 0.9436], ["O", 0.5823, 0.3927, 0.4197], ["Dy", 0.7978, 0.1706, 0.9868], ["O", 0.4064, 0.2222, 0.7157], ["O", 0.5701, 0.321, 0.1871], ["Dy", 0.3, 0.3423, 0.8532], ["O", 0.901, 0.9127, 0.2605], ["O", 0.8857, 0.227, 0.6673], ["Dy", 0.81, 0.0733, 0.5801], ["O", 0.1066, 0.3909, 0.4156], ["O", 0.0269, 0.497, 0.1757], ["O", 0.3454, 0.3014, 0.4616], ["Dy", 0.2326, 0.4367, 0.5623], ["O", 0.5385, 0.6517, 0.5843], ["O", 0.115, 0.5744, 0.613], ["O", 0.0362, 0.7707, 0.7446], ["O", 0.8241, 0.1432, 0.1752], ["Dy", 0.9492, 0.8844, 0.8694], ["O", 0.1852, 0.4812, 0.9373], ["Dy", 0.1834, 0.6228, 0.791], ["O", 0.642, 0.8083, 0.1095], ["O", 0.3197, 0.5584, 0.425], ["O", 0.8916, 0.0623, 0.8601], ["O", 0.4416, 0.8312, 0.3692], ["Dy", 0.5164, 0.1455, 0.8537], ["Dy", 0.8583, 0.5347, 0.257], ["O", 0.1523, 0.2897, 0.6694], ["Dy", 0.5188, 0.2856, 0.5631], ["Dy", 0.1384, 0.5738, 0.3184], ["O", 0.2721, 0.7736, 0.6818], ["Dy", 0.2593, 0.1434, 0.5855], ["O", 0.2207, 0.6828, 0.1884], ["Dy", 0.5082, 0.5534, 0.7683], ["Dy", 0.4395, 0.4452, 0.3069], ["O", 0.7617, 0.5269, 0.0951], ["O", 0.2023, 0.8183, 0.4438], ["Dy", 0.9393, 0.6188, 0.6542], ["O", 0.3825, 0.0345, 0.4953], ["O", 0.7126, 0.6324, 0.3461], ["O", 0.5997, 0.0813, 0.2781], ["O", 0.1605, 0.0229, 0.7029], ["O", 0.6488, 0.1639, 0.5011], ["O", 0.391, 0.2011, 0.9774], ["Dy", 0.5586, 0.988, 0.4469], ["O", 0.6588, 0.2798, 0.9103], ["O", 0.0887, 0.214, 0.1658], ["O", 0.3241, 0.4974, 0.7223], ["Dy", 0.9909, 0.0753, 0.2821], ["Dy", 0.2134, 0.266, 0.3083], ["Dy", 0.7867, 0.394, 0.7821], ["O", 0.2785, 0.4192, 0.2032], ["Dy", 0.6551, 0.7834, 0.6792], ["O", 0.4867, 0.5725, 0.1703], ["O", 0.682, 0.8713, 0.3535], ["Dy", 0.3133, 0.57, 0.064]]}, "structure_after_r2scan": {"lattice_angstrom": [[11.132, 0.325, 0.19], [0.325, 11.537, -0.283], [0.19, -0.283, 11.454]], "sites_fractional": [["Dy", 0.5908, 0.8771, 0.936], ["O", 0.9301, 0.9197, 0.5559], ["Dy", 0.3015, 0.8467, 0.8425], ["Dy", 0.0542, 0.3527, 0.0434], ["O", 0.8895, 0.1641, 0.4293], ["Dy", 0.8679, 0.8078, 0.4163], ["Dy", 0.1184, 0.8766, 0.6029], ["O", 0.9392, 0.5799, 0.8504], ["O", 0.1342, 0.9301, 0.9572], ["Dy", 0.7986, 0.6632, 0.967], ["O", 0.1677, 0.9754, 0.1898], ["O", 0.4341, 0.4642, 0.9343], ["O", 0.8439, 0.472, 0.6265], ["Dy", 0.2368, 0.0877, 0.0433], ["O", 0.6691, 0.5453, 0.8768], ["Dy", 0.3698, 0.7275, 0.4951], ["O", 0.6569, 0.9511, 0.5991], ["Dy", 0.0321, 0.1894, 0.7812], ["O", 0.4978, 0.7616, 0.8203], ["O", 0.7759, 0.6968, 0.5542], ["O", 0.1635, 0.1165, 0.4072], ["Dy", 0.6787, 0.5166, 0.5203], ["O", 0.3519, 0.1169, 0.2114], ["Dy", 0.5834, 0.7176, 0.2361], ["Dy", 0.7695, 0.9445, 0.1722], ["Dy", 0.7201, 0.2391, 0.3394], ["O", 0.7578, 0.8031, 0.8262], ["Dy", 0.2922, 0.9636, 0.3357], ["O", 0.6436, 0.0531, 0.9997], ["O", 0.5997, 0.4154, 0.6753], ["O", 0.4134, 0.9843, 0.9227], ["Dy", 0.5189, 0.1601, 0.1382], ["O", 0.9536, 0.648, 0.3553], ["O", 0.9044, 0.8219, 0.0358], ["Dy", 0.5983, 0.4501, 0.0328], ["O", 0.9095, 0.3122, 0.9221], ["O", 0.1625, 0.2185, 0.9191], ["O", 0.8204, 0.3959, 0.3918], ["Dy", 0.9543, 0.333, 0.5198], ["Dy", 0.0809, 0.8279, 0.1263], ["O", 0.2636, 0.6898, 0.9249], ["O", 0.5804, 0.3719, 0.4285], ["Dy", 0.7993, 0.1733, 0.9833], ["O", 0.4035, 0.2089, 0.7211], ["O", 0.5926, 0.3254, 0.1851], ["Dy", 0.306, 0.3387, 0.859], ["O", 0.9402, 0.9121, 0.2641], ["O", 0.8701, 0.2382, 0.673], ["Dy", 0.8137, 0.0784, 0.5861], ["O", 0.1085, 0.3932, 0.4129], ["O", 0.0104, 0.4751, 0.1855], ["O", 0.3436, 0.294, 0.4743], ["Dy", 0.2295, 0.4445, 0.5601], ["O", 0.5295, 0.6466, 0.5978], ["O", 0.0918, 0.5727, 0.6209], ["O", 0.0495, 0.7741, 0.7508], ["O", 0.8456, 0.131, 0.1646], ["Dy", 0.9564, 0.8947, 0.8725], ["O", 0.1741, 0.4645, 0.9524], ["Dy", 0.1438, 0.595, 0.813], ["O", 0.6551, 0.8038, 0.0837], ["O", 0.3165, 0.5601, 0.4276], ["O", 0.8901, 0.0679, 0.8439], ["O", 0.4558, 0.8292, 0.3515], ["Dy", 0.5163, 0.1394, 0.8575], ["Dy", 0.8403, 0.527, 0.2672], ["O", 0.1266, 0.2973, 0.6496], ["Dy", 0.5143, 0.2787, 0.571], ["Dy", 0.1325, 0.56, 0.3126], ["O", 0.2923, 0.7952, 0.6619], ["Dy", 0.2572, 0.1473, 0.578], ["O", 0.1849, 0.6802, 0.1811], ["Dy", 0.4873, 0.5649, 0.7772], ["Dy", 0.4666, 0.4641, 0.308], ["O", 0.7399, 0.5629, 0.1118], ["O", 0.2068, 0.8308, 0.4356], ["Dy", 0.9181, 0.6405, 0.6723], ["O", 0.3948, 0.0356, 0.4848], ["O", 0.6317, 0.5815, 0.3469], ["O", 0.627, 0.0724, 0.2673], ["O", 0.1419, 0.0431, 0.6894], ["O", 0.6521, 0.1538, 0.4989], ["O", 0.4027, 0.2179, 0.9865], ["Dy", 0.5744, 0.982, 0.428], ["O", 0.6533, 0.2773, 0.9033], ["O", 0.1108, 0.2122, 0.1635], ["O", 0.3107, 0.4852, 0.7304], ["Dy", 0.01, 0.0901, 0.2788], ["Dy", 0.2346, 0.2688, 0.3044], ["Dy", 0.7735, 0.3908, 0.7833], ["O", 0.2892, 0.4277, 0.2146], ["Dy", 0.6412, 0.7865, 0.6692], ["O", 0.4789, 0.5768, 0.1529], ["O", 0.707, 0.8479, 0.3234], ["Dy", 0.3024, 0.5639, 0.0664]]}, "run_times": ["r²SCAN and HSE06 on the channel's crystal in our DFT code (4 atoms): 11 s on 16 vCPUs (Intel Xeon).", "melt, quench and vibrations of the glass with PET-MAD, 6 runs (95 atoms): 777 to 1,627 s each on 4 vCPUs (Intel Xeon).", "r²SCAN relaxation of the glass in our DFT code, 6 runs (95 atoms): 201 to 545 s each on 16 vCPUs (AMD EPYC, Intel Xeon).", "levels of the glass in our DFT code, once with HSE06 and twice with dielectric-dependent PBE0, 6 runs (95 atoms): 200 to 329 s each on 16 vCPUs (AMD EPYC).", "melt and quench of the insulator on the channel with PET-MAD, 10 runs (277 atoms): 1,134 to 7,802 s each on 16 vCPUs (AMD EPYC).", "r²SCAN relaxation of the stack in our DFT code, 10 runs (367 atoms): 356 to 1,634 s each on 16 vCPUs (AMD EPYC, Intel Xeon)."]}